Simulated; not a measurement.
{"formula": "Ag2PdO2", "space_group": "Immm", "property": "the gap and the moments in a hybrid functional", "method": {"name": "a hybrid functional, starting from the crystal as relaxed in r²SCAN", "program": "dft", "settings": {"hybrid": "r2SCANh"}, "run_in": "r²SCANh", "as_run": ["The DFT code calculated the crystal as relaxed in r²SCAN, with no atom moved, in r²SCANh, which has 10% exact exchange at every range, with the rest of exchange and correlation from r²SCAN."], "in_general": "Bands and any moments are made self-consistent in the hybrid from the ground state's magnetic order, with atoms held and without spin–orbit coupling. The less a crystal screens, the more exact exchange it needs. In our tests against 125 nonmagnetic solids' measured gaps, HSE06 was mostly nearer where PBE0 gave under 5 eV, which averaged 0.5 too wide. PBE0 was nearer above. Beyond 6.5 eV both fell short. The DFT code gives the levels and the moments, and our own scripts find the band edges among them."}, "notes": ["The DFT code calculated the crystal as relaxed in r²SCAN, with no atom moved, in r²SCANh, which has 10% exact exchange at every range, with the rest of exchange and correlation from r²SCAN."], "values": {"band_gap_by_r²SCANh_in_eV": 0.96}, "structure": {"cell": {"a": 3.01, "b": 4.554, "c": 9.938}, "sites": [["Ag", "4i", 0, 0, 0.3576], ["Pd", "2a", 0, 0, 0], ["O", "4j", 0.5, 0, 0.1392]], "relaxed_in": "r²SCAN", "starting_structure": "a measured one from the Crystallography Open Database"}, "notes_on_the_results": {"notes": ["Band gap (r²SCANh): 0.96 eV, indirect, from the zone-boundary point k = (0.5, 0.5, 0.5) to Γ. The least direct gap is 1.96 eV, at Γ. r²SCAN's own gap is 0.26 eV, and its least direct gap is 1.13 eV. Here k is in the reciprocal axes of the conventional cell."]}, "run_times": {"this_calculation": ["r²SCANh single point, 2 runs (5 atoms, 243 k-points): 11 to 18 s each on 16 vCPUs.", "r²SCANh single point with band energies, 2 runs (5 atoms, 243 k-points): 37 s (bands at 4 k-points) and 59 s (bands at 7 k-points) on 16 vCPUs (AMD EPYC).", "Together these used 33 vCPU-minutes."]}}